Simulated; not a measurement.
{"formula": "WPt5Zn4", "space_group": "P4/mmm", "property": "electric field gradients and quadrupole couplings", "method": {"name": "r²SCAN", "program": "dft", "known_error": "In our tests on 74 crystals, 83 quadrupole couplings of various elements lay typically 10% from the measured ones, and within 25% four times in five, though small ones can be far off."}, "notes": ["Spin–orbit coupling is left out, which can move the gradients at and beside W and Pt. In our tests it moved some heavy elements' by next to nothing, and Bi's in Bi₂Se₃ by over half."], "caution": "Some of these results are doubtful; see the notes after them.", "values": {"sites": null}, "structure": {"cell": {"a": 2.807, "c": 18.274}, "sites": [["W", "1a", 0, 0, 0], ["Pt", "1d", 0.5, 0.5, 0.5], ["Pt", "2h", 0.5, 0.5, 0.1051], ["Pt", "2h", 0.5, 0.5, 0.3049], ["Zn", "2g", 0, 0, 0.2076], ["Zn", "2g", 0, 0, 0.4024]], "relaxed_in": "r²SCAN", "starting_structure": "a calculated one from the Alexandria database"}, "ground_state": {"method": "r²SCAN", "program": "dft", "energy_above_hull_meV_per_atom": 18, "magnetic_order": "none"}, "notes_on_the_results": {"notes": ["The gradients are for atoms at rest. Vzz is the tensor's principal value of largest size, in 10²¹ V/m², and η its asymmetry. A site's number counts its element's sites in the structure's order. None is given as a value, since a gradient at Pt didn't settle.", "At Pt1, Vzz = +24.2 along c and η = 0.", "The gradient at Pt2 didn't settle, since its Vzz of about +0.05 changes by 0.15 on a coarser mesh of k-points.", "At Pt3, Vzz = +22.6 along c and η = 0.", "By Löwdin's projections, Pt1's d orbitals hold 9.30 electrons, and dxy + dx²−y² − (dxz + dyz)/2 − dz² is −0.08, with z along the axis of Vzz; Pt3's d orbitals hold 9.30 electrons, and dxy + dx²−y² − (dxz + dyz)/2 − dz² is −0.08, with z along the axis of Vzz. These counts move charge from anions to cations, so they compare only between sites with like neighbours, and to about 0.03 electron. A positive imbalance makes Vzz more positive, but uneven p orbitals, which aren't counted, often outweigh it.", "Vzz at other sites: W +5.82, Zn1 −1.95, Zn2 −2.81.", "At another element's site that isn't called unsure, a coarser mesh of k-points may change the gradient by up to a quarter, or by 0.04 × 10²¹ V/m² where it is small."]}, "run_times": {"this_property": ["r²SCAN single point with electric field gradients (10 atoms, 2,646 k-points, 800 eV cutoff): 62 s on 16 vCPUs (AMD EPYC).", "r²SCAN single point with electric field gradients (10 atoms, 1,296 k-points, 800 eV cutoff): 2.7 min on 4 vCPUs (Intel Xeon).", "r²SCAN single point (10 atoms, 676 k-points): 36 s on 4 vCPUs (AMD EPYC).", "Together these used 30 vCPU-minutes."]}}